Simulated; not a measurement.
{"formula": "Ca2ScWO6", "space_group": "C2/m", "property": "relaxed structure and formation energy", "method": {"name": "r²SCAN+U (U = 3 eV on W)", "program": "dft", "known_error": "On oxides and halides with a U in our tests, it missed measured formation enthalpies by 0.03 eV per atom and volumes by 1% on average. Its competing phases and elements may have used any of our builds. Put on one zero, their energies agreed within 0.13 meV per atom in nine of ten, but about one magnetic run in fifty ended in another state."}, "notes": ["A learned potential took the relaxation's first steps, and DFT finished it. No distortion of lower symmetry was looked for, except any that an order of spins or orbitals brings, so the crystal may be unstable against one.", "The values with spin–orbit coupling rest on a further run, with no atom moved and the spins started along c. All the others leave it out.", "The hull is built from a list of measured and predicted phases of these elements, in the same method. Most of those were relaxed by a learned potential and then loosely by DFT, which in a few left the potential's cell as it was.", "The energies of the metals with a U, and of O₂, F₂ and Cl₂, each have a shift that is fitted to measured formation enthalpies.", "A label such as O1 counts that element's sites, in the structure's order.", "The formation energy is relative to fcc Ca, hcp Sc (ferromagnetic in r²SCAN, unlike the real metal; the moments lower that metal by about 40 meV per Sc atom), W's fitted energy and O₂'s fitted energy.", "Our list of phases has no other structure of this formula, so none was compared.", "Its gap is called direct or indirect in the zone of the magnetic cell, which is twice as large as the crystal's primitive cell and folds its bands.", "The formation energy isn't corrected for spin–orbit coupling.", "The gap in r²SCAN+U may be too narrow, but a U on Mo or W can also open a gap in a crystal that is really a metal.", "The magnetic orders were compared without spin–orbit coupling, which is strong on W, and can change which is lowest.", "r²SCAN+U can choose the wrong magnetic order, or give one to a crystal that really has none.", "A U can give moments to a compound with one d electron that really has none, as it does the metal SrVO₃, and VO₂, whose ions really pair."], "caution": "Some of these results are doubtful; see the notes after them.", "values": {"formation_energy_eV_per_atom": -3.162, "energy_above_hull_meV_per_atom": 34, "band_gap_eV": 1.32, "gap_is_direct": false, "least_direct_gap_eV": 1.39, "density_g_per_cm3": 5.5, "volume_Å3_per_atom": 12.22, "magnetic_order": "antiferromagnetic", "kind_of_order_is_decided_in_this_method": true, "net_moment_μB_per_formula_unit": 0.0, "band_gap_with_spin_orbit_eV": 1.29, "dimensions_of_bonding": 3, "is_polar": false, "nearest_neighbours_Å": {"W–O": 1.92, "Sc–O": 2.07, "Ca–O": 2.36}, "neighbours": {"Ca": "7 O (1 at 2.36, 4 at 2.40 and 2 at 2.91 Å) [5 more O at 3.17 to 3.24 Å]", "Sc": "6 O (4 at 2.07 and 2 at 2.13 Å) [ScO₆ octahedron]", "W": "6 O (2 at 1.92 and 4 at 2.01 Å) [WO₆ octahedron]", "O1": "1 W at 1.92 Å, 1 Sc at 2.13 Å and 3 Ca (1 at 2.36 and 2 at 2.91 Å)", "O2": "1 W at 2.01 Å, 1 Sc at 2.07 Å (W–O–Sc 154°) and 2 Ca at 2.40 Å"}, "shortest_distances_of_other_pairs_Å": {"Ca–Sc": 3.28, "Ca–W": 3.29, "Ca–Ca": 3.78, "Sc–W": 3.88}, "lowest_mixture_of_other_formulas": [{"formula": "Ca3WO6", "space_group": "R-3", "share_of_atoms": 0.583, "formation_energy_eV_per_atom": -3.064, "structure_is_from": "the Materials Project"}, {"formula": "Sc2O3", "space_group": "Ia-3", "share_of_atoms": 0.25, "formation_energy_eV_per_atom": -3.946, "structure_is_from": "the Materials Project"}, {"formula": "CaWO4", "space_group": "I4_1/a", "share_of_atoms": 0.15, "formation_energy_eV_per_atom": -2.815, "structure_is_from": "the Materials Project"}, {"formula": "W", "share_of_atoms": 0.017}], "energy_above_that_mixture_meV_per_atom": 34}, "structure": {"cell": {"a": 9.564, "b": 5.631, "c": 5.593, "beta": 125.75}, "sites": [["Ca", "4i", 0.2492, 0, 0.7742], ["Sc", "2a", 0, 0, 0], ["W", "2d", 0, 0.5, 0.5], ["O", "4i", 0.2645, 0, 0.3686], ["O", "8j", 0.059, 0.254, 0.805]], "relaxed_in": "r²SCAN+U (U = 3 eV on W)", "before_relaxation": {"source": "a calculated one from the Alexandria database", "space_group": "C2/m", "cell": {"a": 9.681, "b": 5.707, "c": 5.644, "beta": 125.48}, "sites": [["Ca", "4i", 0.2495, 0, 0.7759], ["Sc", "2a", 0, 0, 0], ["W", "2d", 0, 0.5, 0.5], ["O", "4i", 0.2628, 0, 0.3694], ["O", "8j", 0.0603, 0.2531, 0.8069]]}}, "notes_on_the_results": {"notes": ["Through its 7 O, Ca shares edges with 4 Ca, 3 Sc and 3 W, and corners with 2 Ca, 1 Sc and 1 W. Through its 6 O, Sc shares edges with 6 Ca, and corners with 2 Ca and 6 W. Through its 6 O, W shares edges with 6 Ca, and corners with 2 Ca and 6 Sc.", "The Ca₃WO₆ in the mixture lies 8 meV per atom below a measured form, which is in space group P2_1/c (COD 1563081).", "The lowest calculated mixture of competing phases rests on the fitted energy of W, with which that metal's compounds are usually off by 0.1 eV for each of its atoms, and seldom by over 0.3. Alloys and other metal-rich compounds of W are left out in r²SCAN+U, and one of them might lower the mixture.", "Occupations of the d shells' natural orbitals, out of 1 for each spin, with U = 3 eV on W: W, majority 0.97, 0.39, 0.35, 0.30, 0.29 and minority 0.37, 0.35, 0.27 × 2, 0.23.", "The electrons with a U may settle in several states, and this is the lowest that a search found in this cell."]}, "run_times": {"relaxation_and_ground_state": ["The learned potential PET-MAD, first guess at the structure, which DFT may not use (10 atoms): 11 s on 4 vCPUs (AMD EPYC).", "r²SCAN+U single point, 6 runs: from 6 s (10 atoms, 4×4×4 k-mesh, light settings) to 15 s (10 atoms, 4×4×4 k-mesh, spin-polarised) on 4 vCPUs (AMD EPYC), summing to 70 s.", "r²SCAN+U single point, 6 runs (20 atoms, spin-polarised): from 9 s (32 k-points, light settings) to 49 s (196 k-points) on 16 vCPUs (AMD EPYC), summing to 1.7 min.", "r²SCAN+U search for the lowest filling of the orbitals, 2 runs (spin-polarised, light settings): 17 s (20 atoms, 12 k-points) and 2.0 min (10 atoms, 3×3×3 k-mesh) on 4 vCPUs (AMD EPYC).", "r²SCAN+U relaxation, 4 runs (10 atoms, spin-polarised): from 19 s (7×7×7 k-mesh, 2 steps) to 36 s (392 k-points, 2 steps) on 16 vCPUs (AMD EPYC), summing to 2.0 min.", "r²SCAN+U single point with band energies, 3 runs (20 atoms, spin-polarised): from 9 s (24 k-points, bands at 13 k-points) to 63 s (196 k-points, bands at 147 k-points) on 16 vCPUs (AMD EPYC), summing to 1.9 min.", "r²SCAN+U+SOC single point with band energies (20 atoms, 24 k-points, bands at 13 k-points): 30 s on 16 vCPUs (AMD EPYC).", "Together these used 1.9 vCPU-hours."]}}